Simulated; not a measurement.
{"formula": "Sr2Pd2Bi3", "space_group": "Cmcm", "property": "Bader charges", "method": {"name": "r²SCAN+rVV10, with Bader's analysis of the density", "program": "our DFT code", "known_error": "In our tests on over 100 crystals, our DFT code's and VASP's mean charges of an element differed by 0.01 e in the median, and by about 0.3 e at most, in perchlorates, where our DFT code's match a calculation with all the electrons."}, "notes": ["Sites are numbered by element in the order of the structure's list, and are given only where an element's atoms differ by 0.05 e or more.", "A Bader charge is not an oxidation state: in a salt it's usually smaller, and in an alloy it also counts how the atoms share the space.", "Our own script averages the atoms' charges, and gives any maximum of the density on a bond between two like atoms of a non-metal or metalloid to those atoms.", "Electrons between the atoms, as in an electride, count as an atom's unless the density has a maximum there.", "The values leave out spin–orbit coupling."], "structure": {"cell": {"a": 4.851, "b": 21.505, "c": 7.374}, "sites": [["Sr", "4c", 0, 0.0307, 0.25], ["Sr", "4c", 0, 0.8366, 0.25], ["Pd", "8f", 0, 0.2924, 0.5482], ["Bi", "4c", 0, 0.2141, 0.25], ["Bi", "8f", 0, 0.4211, 0.0342]], "relaxed_in": "r²SCAN+rVV10", "starting_structure": "a calculated one from the Alexandria database"}, "values": {"mean_charges_e": {"Sr": 1.36, "Pd": -0.56, "Bi": -0.54}, "charges_of_unlike_sites_e": {"Bi1": 0.08, "Bi2": -0.84}, "mean_basin_volumes_Å3": {"Sr": 20.0, "Pd": 21.9, "Bi": 36.2}}, "ground_state": {"method": "r²SCAN+rVV10", "program": "our DFT code", "energy_above_hull_meV_per_atom": 45, "magnetic_order": "none"}, "run_times": {"this_property": ["Our DFT code, r²SCAN+rVV10 single point with Bader charges (14 atoms, 240 k-points): 20 s on 16 vCPUs (Intel Xeon)."]}}